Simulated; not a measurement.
{"formula": "LiPoO2Br", "space_group": "P2_1/m", "property": "spin–orbit splittings at the band edges", "method": {"name": "r²SCAN with spin–orbit coupling", "program": "dft", "known_error": "In our tests on 11 semiconductors with no atom heavier than tellurium, r²SCAN's split-off energies were typically 5% under the measured ones (in Carrier and Wei, arXiv:cond-mat/0403409), while its gaps are usually too narrow, and its spin splittings have had only one test against measurement (Sakano et al., arXiv:1205.3005)."}, "notes": ["The bands, and so the gap, were made self-consistent with spin–orbit coupling, with no atom moved.", "The crystal has an inversion, which with time reversal keeps every level twofold, so no band's spins are split.", "Coordinates of k are in the reciprocal axes of the conventional cell.", "The remaining notes are on the crystal's structure and ground state.", "Nearly all the compounds of Po from which the hull is built are copies of like elements' compounds, so a missing competing phase is likelier than usual.", "Without spin–orbit coupling, the gap in r²SCAN of a compound of Pb, Bi or Po can be far wider than the real one, as it is in PbTe and Bi₂Te₃.", "With spin–orbit coupling a gap in r²SCAN is usually too narrow, so it needn't be nearer the real one than the gap without."], "values": {"r²SCAN_gap_without_the_coupling_eV": 3.67, "r²SCAN_gap_with_the_coupling_eV": 2.96, "valence_top_at": "zone-boundary point k = (0.5, 0, 0.5)", "conduction_bottom_at": "near k = (0, 0.29, 0.5)", "valence_spin_splitting_meV": 0, "valence_spin_splitting_coefficient_α_eV_Å": 0, "conduction_spin_splitting_meV": 0, "conduction_spin_splitting_coefficient_α_eV_Å": 0}, "structure": {"cell": {"a": 6.346, "b": 4.103, "c": 7.192, "beta": 89.46}, "sites": [["Li", "2e", 0.0676, 0.25, 0.3847], ["Po", "2e", 0.19, 0.25, 0.8767], ["O", "2e", 0.0254, 0.25, 0.6485], ["O", "2e", 0.9352, 0.25, 0.0838], ["Br", "2e", 0.4725, 0.25, 0.2684]], "relaxed_in": "r²SCAN", "starting_structure": "a guess, made by putting other elements into another crystal's structure, with its cell estimated from like compounds, by learned potentials and a fit to DFT's volumes"}, "ground_state": {"method": "r²SCAN", "program": "dft", "energy_above_hull_meV_per_atom": 0, "magnetic_order": "none"}, "notes_on_the_results": {"notes": ["Without the coupling, neither edge is a threefold level that lies clear of the other bands, so no split-off energy is given."]}, "run_times": {"this_property": ["r²SCAN+SOC single point with band energies (10 atoms, 48 k-points, with a search for the band edges over many further k-points): 2.5 min on 16 vCPUs (Intel Xeon)."]}}